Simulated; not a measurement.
{"formula": "VFe", "space_group": "Pm-3m", "property": "magnetic moments under pressure", "method": {"name": "r²SCAN, from cells of slightly less and more volume with the shape and atoms relaxed, at 0 K", "program": "dft", "known_error": "In our tests of r²SCAN on three strongly magnetic metals, the net moment's fall with pressure was within 12% of the measured one in two of them, but three times too small in YFe₂, and in 29 crystals whose d ln m/d ln V was 1 or more, another meta-GGA found no magnetic order in half, and typically differed by a factor of two in the rest."}, "notes": ["r²SCAN can give V, Cr or Mn moments that are too large, or that the real metal lacks, and may then make it far too soft. In one test, on ten metals in which a third or more of the atoms were of those elements and had at least 1 μB, three bulk moduli were 24 to 43% below the measured ones, and the rest within 18%.", "The remaining notes are on the crystal's structure and ground state.", "r²SCAN puts the magnetic metals Cr, Fe and Co too low in energy beside many of their compounds, so one that has been made can seem unstable, most of all where that element is among its competing phases.", "r²SCAN can give a metal moments that are too large, or that the real one lacks, and can choose the wrong order."], "caution": "The crystal's structure or ground state is in some doubt; see the notes after the results.", "values": {"log_moment_slope_with_log_volume": 2.63, "hydrostatic_bulk_modulus_GPa": 111}, "measured": ["The measured bulk modulus is 176 GPa, with a long-range order parameter of 0.87, by ultrasonic pulse-echo, on a polycrystal (Muñoz et al., Physical Review Letters, 2011).", "Crystals usually soften as they warm, so a modulus that is measured at room temperature tends to lie below the true one at 0 K.", "Measured: bulk modulus 176 GPa (ultrasonic pulse-echo)."], "structure": {"cell": {"a": 2.935}, "sites": [["V", "1a", 0, 0, 0], ["Fe", "1b", 0.5, 0.5, 0.5]], "relaxed_in": "r²SCAN", "starting_structure": "a measured one from the Crystallography Open Database"}, "ground_state": {"method": "r²SCAN", "program": "dft", "energy_above_hull_meV_per_atom": 55, "magnetic_order": "ferrimagnetic"}, "notes_on_the_results": {"notes": ["With 2% less and more volume (steps of 0.02 in ln V), and the shape and atoms relaxed, in the same magnetic order, the pressure changes by +2.27 and −2.17 GPa, which is a bulk modulus of 111 GPa.", "The integral of the spin density's size, which is 2.08 μB per atom, changes by −5.53% when squeezed and by +4.99% when stretched, so d ln m/d ln V is 2.63. The net moment changes by +0.013 and −0.013 μB per formula unit.", "The remaining notes are on the crystal's structure and ground state.", "Learned potentials relaxed some other structures of this formula and put them higher, and DFT didn't calculate them, so one may still be lower."]}, "run_times": {"this_property": ["r²SCAN relaxation in a fixed cell, 3 runs (2 atoms, 8,788 k-points, spin-polarised, 1 step): 14 to 15 s each on 4 vCPUs (AMD EPYC), summing to 44 s."]}}